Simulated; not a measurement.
{"formula": "La3Ag2Zn7", "space_group": "R-3m", "property": "plasma frequency and Fermi velocity", "method": {"name": "r²SCAN", "program": "The DFT code and BoltzTraP2 26.3.1", "known_error": "In our tests on 28 metals, its plasma frequencies missed the measured ones by 13% in the median and were mostly too high, most of all in the magnets Fe and FeSn, at 1.7 and 2.6 times the measured."}, "notes": ["BoltzTraP2 interpolated the bands from 663 irreducible k-points. The sums over the Fermi surface are at 300 K, without spin–orbit coupling. The plasma frequency is Drude's, unscreened. All electrons are taken to have one mean free path λ, which isn't calculated. Correlations that make electrons heavier are left out."], "structure": {"cell": {"a": 5.565, "c": 26.926}, "sites": [["La", "3a", 0, 0, 0], ["La", "6c", 0, 0, 0.1459], ["Ag", "6c", 0, 0, 0.3344], ["Zn", "3b", 0, 0, 0.5], ["Zn", "18h", 0.1663, 0.8337, 0.2513]], "relaxed_in": "r²SCAN", "starting_structure": "a calculated one from the Alexandria database"}, "values": {"plasma_frequency_eV": 3.56, "rms_fermi_velocity_1e5_m_per_s": 4.17, "resistivity_times_mean_free_path_1e-16_ohm_m2": 17.1, "lowest_plasma_frequency_eV": 3.44, "highest_plasma_frequency_eV": 3.63, "resistivity_times_mean_free_path_along_best_axis_1e-16_ohm_m2": 16.7, "resistivity_times_mean_free_path_along_worst_axis_1e-16_ohm_m2": 18.0}, "ground_state": {"method": "r²SCAN", "program": "dft", "energy_above_hull_meV_per_atom": 54, "magnetic_order": "none"}, "notes_on_the_results": {"notes": ["The plasma frequency is 3.63 eV in the ab plane and 3.44 along c, with a root mean square of 3.56. On their own k-mesh, these sums have 0.56 states per eV and atom at the Fermi level.", "The resistivity times λ is 16.7 × 10⁻¹⁶ Ω m² in the ab plane and 18.0 along c, with a harmonic mean of 17.1."]}, "run_times": {"this_property": ["r²SCAN single point with band energies (12 atoms, 196 k-points, bands at 42 k-points): 21 s on 4 vCPUs (AMD EPYC).", "r²SCAN single point with band energies, 6 runs (12 atoms, 196 k-points): from 7 s (bands at 98 k-points) to 41 s (bands at 320 k-points) on 16 vCPUs (AMD EPYC), summing to 2.7 min.", "BoltzTraP2, band interpolation and Boltzmann transport, 4 runs (12 atoms, 8 bands): from 3 s (42 irreducible k-points) to 5 s (663 irreducible k-points) on 4 vCPUs (Intel Xeon), summing to 14 s.", "Together these used 46 vCPU-minutes."]}}